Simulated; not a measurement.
{"guest": "Ni", "face": "TiN(100)", "about": "Ni in place of N, from the face inwards. That bears on whether it gathers at the face of a growing film of TiN, or is buried in it.", "method": "Plane-wave PAW DFT in VASP 6.6.1, with its usual datasets at 450 eV. rev-vdW-DF2 made the structures, from the proposals of the learned potential PET-MAD. RPBE, BEEF-vdW and r²SCAN+rVV10 are single points on those, with all lengths scaled to each one's own lattice. The face is an ideal one, in a small cell with no other defect, and energies are electronic unless they say otherwise. The slab is Ti48N48, 10.6 Å thick with its lowest 32 atoms held, in a cell of 0.72 nm² by 24.1 Å. Its k-mesh is 3×3 for structures and 4×4 shifted for energies, which are extrapolated from a Gaussian smearing of 0.2 eV, and have a dipole correction. The slab's runs have no spin, and each state was tested for a magnet from one start in rev-vdW-DF2. Against rev-vdW-DF2's, lengths are +1.1% in RPBE, +0.6% in BEEF-vdW, +0.0% in r²SCAN+rVV10. The guest is counted from ferromagnetic solid Ni, and the atom that it replaces from NH3 less 3/2 H2, in the gas, which needn't be in equilibrium with this compound.", "search": "One N atom was replaced in each of 3 of its planes. At each site, PET-MAD relaxed 32 starts up to 1.5 Å off the site, and DFT the lowest one or two that stayed within 2.4 Å of it and left the other atoms on theirs. Any structure in which whole planes of the film had slid was set aside, even if lower, since these values are for the unfaulted film. The guest may be lower between the atoms, on top of the face, or where a neighbour has filled the site, none of which is sought here, and nor is any barrier.", "known_errors": ["Our check against measurements, mostly quoted ones, had only lone atoms in pure metals, with no halogen and only two on a lattice site. It added the interstitials' zero-point energies. For the deepest H's energy against the enthalpy of solution in the bulk, in 14 cases (H), rev-vdW-DF2 was off by a mean 0.11 eV (24% of their mean size), and by 21% in the changes between them, which met our mark. The first figure is 42% in RPBE, 52% in BEEF-vdW and 23% in r²SCAN+rVV10. For the face's state against the deepest, beside the enthalpy of segregation, in 15 cases (C, S, Si and H), rev-vdW-DF2 was off by a mean 0.29 eV (23% of their mean size), and by 56% in the changes between them, which missed our mark. The first figure is 25% in RPBE, 25% in BEEF-vdW and 30% in r²SCAN+rVV10. Those on a lattice site were off by 0.70 eV (50%) and 0.75 eV (79%), against measurements that we had marked beforehand as weak.", "In random samples, the differences between a case's states and tops moved by a mean 0.01 eV (1% of their mean size) and at most 0.10 eV, in 174 cases, with two more k-points each way in rev-vdW-DF2. Lone atoms' formation energies then moved by a mean 0.01 eV (1% of their mean size) and at most 0.14 eV, in 171 cases. The Bader charges' grid wasn't tested.", "Our DFT code, a second code with its own datasets, differed on the energies between states and tops by a mean 0.02 eV (1% of their mean size) and at most 0.14 eV, in 122 cases, and in r²SCAN+rVV10 by a mean 0.02 eV (1% of their mean size) and at most 0.15 eV, in 122 cases. It didn't repeat the formation energies.", "On lattice sites, a larger slab moved those differences in rev-vdW-DF2 by a mean 0.11 eV (13% of their mean size) and at most 0.53 eV, in 18 cases, and the formation energies by a mean 0.09 eV (5% of their mean size) and at most 0.59 eV, in 20 cases.", "Between the atoms, a larger slab moved those differences in rev-vdW-DF2 by a mean 0.08 eV (4% of their mean size) and at most 0.37 eV, in 9 cases, and the formation energies by a mean 0.05 eV (4% of their mean size) and at most 0.20 eV, in 9 cases.", "With three times the starts, on the same potential, 1 of 119 states and 1 of 15 tops were new or over 0.05 eV lower."], "sites": [{"site_under_the_outermost_atoms_Å": 0.0, "the_guest_lies": "beside or over the vacancy, rather than in it", "formation_energy_eV": {"rev-vdW-DF2": 2.68, "RPBE": 2.03, "BEEF-vdW": 2.33, "r²SCAN+rVV10": 3.06, "range": "1.03 eV, 41% of their mean size", "signs": "agree"}, "energy_over_that_at_4.3_Å_eV": {"rev-vdW-DF2": -1.88, "RPBE": -1.87, "BEEF-vdW": -1.97, "r²SCAN+rVV10": -1.74, "range": "0.23 eV, 12% of their mean size", "signs": "agree"}, "in_rev-vdW-DF2": {"move_off_the_site_Å": 0.95, "height_over_the_clean_face's_outermost_atoms_Å": 0.95, "nearest_neighbours_Å": {"Ti": [2.48, 2.48, 2.48, 2.48]}, "bader_charge_e": -0.94, "largest_move_of_a_film_atom_Å": 0.13, "it_and_its_neighbours_Å": "Ni 0.00 0.00 0.95; Ti 0.00 2.23 -0.13; Ti 2.23 0.00 -0.13; Ti -2.23 0.00 -0.13; Ti 0.00 -2.23 -0.13"}}, {"site_under_the_outermost_atoms_Å": 2.1, "the_guest_lies": "in the site", "formation_energy_eV": {"rev-vdW-DF2": 4.6, "RPBE": 3.97, "BEEF-vdW": 4.36, "r²SCAN+rVV10": 4.75, "range": "0.78 eV, 18% of their mean size", "signs": "agree"}, "energy_over_that_at_4.3_Å_eV": {"rev-vdW-DF2": 0.05, "RPBE": 0.07, "BEEF-vdW": 0.06, "r²SCAN+rVV10": -0.05, "range": "0.12 eV, of values near zero", "signs": "differ"}, "in_rev-vdW-DF2": {"move_off_the_site_Å": 0.2, "height_over_the_clean_face's_outermost_atoms_Å": -1.95, "nearest_neighbours_Å": {"Ti": [2.18, 2.24, 2.24, 2.24, 2.24, 2.42]}, "bader_charge_e": -1.18, "largest_move_of_a_film_atom_Å": 0.41, "it_and_its_neighbours_Å": "Ni 0.00 0.00 -1.95; Ti 0.00 0.00 0.24; Ti 0.00 2.22 -2.18; Ti 2.22 0.00 -2.18; Ti 0.00 -2.22 -2.18; Ti -2.22 0.00 -2.18; Ti 0.00 0.00 -4.37"}}, {"site_under_the_outermost_atoms_Å": 4.3, "the_guest_lies": "in the site", "formation_energy_eV": {"rev-vdW-DF2": 4.55, "RPBE": 3.9, "BEEF-vdW": 4.3, "r²SCAN+rVV10": 4.8, "range": "0.90 eV, 21% of their mean size", "signs": "agree"}, "in_rev-vdW-DF2": {"move_off_the_site_Å": 0.07, "height_over_the_clean_face's_outermost_atoms_Å": -4.23, "nearest_neighbours_Å": {"Ti": [2.25, 2.25, 2.25, 2.25, 2.26, 2.28]}, "bader_charge_e": -1.12, "largest_move_of_a_film_atom_Å": 0.25, "it_and_its_neighbours_Å": "Ni 0.00 0.00 -4.23; Ti 0.00 2.25 -4.21; Ti -2.25 0.00 -4.21; Ti 2.25 0.00 -4.21; Ti 0.00 -2.25 -4.21; Ti 0.00 0.00 -6.49; Ti 0.00 0.00 -1.95"}}], "run_times": ["a search with the learned potential PET-MAD, 4 runs (96 atoms): 50 to 93 s each on 16 vCPUs (AMD EPYC, Intel Xeon).", "rev-vdW-DF2 single point on a slab in our DFT code, 4 runs (96 atoms): 57 to 358 s each on 16 vCPUs (AMD EPYC, Intel Xeon).", "r²SCAN+rVV10 single point on a slab in our DFT code, 4 runs (96 atoms): 172 to 891 s each on 16 vCPUs (AMD EPYC, Intel Xeon)."]}